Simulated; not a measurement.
{"formula": "NaLiGe2Cl6", "space_group": "R3", "property": "band gap", "method": {"name": "HSE06, without phonons or spin–orbit coupling, but for the values that name the coupling", "program": "dft"}, "notes": ["HSE06's band edges were sought on its k-mesh, at points where the ground state's bands lie at or near their edges, and where its own levels pointed to a narrower gap. So a place that symmetry doesn't fix is usually taken from those bands, and is only rough.", "If this is a halide perovskite, its gap with the coupling is far too narrow: in our tests by 0.5 eV with germanium, and in static cubic cells by 1.1 to 2.1 with tin and 1.5 with lead.", "Coordinates of k are in the reciprocal axes of the conventional cell."], "values": {"band_gap_eV": 4.6, "gap_type": "indirect", "valence_top_at": "Γ", "conduction_bottom_at": "near k = (0, 0.3, 0.43)", "least_direct_gap_eV": 4.65, "least_direct_gap_at": "Γ", "band_gap_with_spin_orbit_eV": 4.57}, "structure": {"cell": {"a": 6.87, "c": 19.2}, "sites": [["Na", "3a", 0, 0, 0], ["Li", "3a", 0, 0, 0.4973], ["Ge", "3a", 0, 0, 0.1739], ["Ge", "3a", 0, 0, 0.668], ["Cl", "9b", 0.02, 0.4127, 0.7695], ["Cl", "9b", 0.0335, 0.6209, 0.262]], "relaxed_in": "r²SCAN+rVV10", "starting_structure": "a calculated one from the Alexandria database"}, "ground_state": {"method": "r²SCAN+rVV10", "program": "dft", "energy_above_hull_meV_per_atom": 30, "band_gap_eV": 3.97, "magnetic_order": "none"}, "notes_on_the_results": {"notes": ["The gap with spin–orbit coupling is HSE06's, less the 0.03 eV that the coupling takes from the gap in r²SCAN on this structure.", "In r²SCAN the coupling makes the gap direct."], "on_the_method": {"known_error": "In our tests on ten ionic halides to which it gave 4 to 6 eV, HSE06 was 1.1 to 2.6 eV narrower than the measured band gap."}}, "run_times": {"this_property": ["HSE06 single point with band energies (10 atoms, 25 k-points, bands at 4 k-points): 13 s on 16 vCPUs (Intel Xeon).", "r²SCAN single point, 2 runs (10 atoms): 10 s (50 k-points) and 14 s (196 k-points) on 4 vCPUs (Intel Xeon).", "r²SCAN single point with band energies, 3 runs (10 atoms, 50 k-points): from 9 s (bands at 18 k-points) to 18 s (bands at 15 k-points) on 4 vCPUs (Intel Xeon), summing to 40 s.", "r²SCAN+SOC single point with band energies (10 atoms, 50 k-points, with a search for the band edges over many further k-points): 47 s on 16 vCPUs (Intel Xeon).", "Together these used 20 vCPU-minutes.", "Of these, the runs added for a study of the band edges with spin–orbit coupling (methods run: r²SCAN, r²SCAN+SOC) used 17 vCPU-minutes.", "A calculation may also rest on runs that weren't added for it."]}}